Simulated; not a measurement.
{"formula": "Pd2Pt5Cu2", "space_group": "C2/m", "property": "orbital make-up of the electronic states", "method": {"name": "r²SCAN, with Löwdin's projections of the states", "program": "our DFT code", "known_error": "In our tests on 61 crystals, our DFT code and VASP agreed within 0.05 eV on a centre and 1 point on a share nine times in ten, but another choice of orbitals often changes a share by 10 to 60% of itself, and typically moves a centre by 0.1 eV, or by 0.3 for an early metal's d and 0.7 for a metal's p."}, "notes": ["Our DFT code projects the states on free atoms' orbitals, made orthogonal by Löwdin's method, and our own script averages over energy, so counts and shares are approximate.", "A shell's centre is the mean energy of the middle 80% of its filled states, over all its element's atoms, and its marks are the means around their 10% and 90% points. Its count includes its share of the bonds, so a formally empty shell has one too.", "Energies are from the Fermi level, and states are counted down to −12 eV. A shell may have gaps between its marks, so its centre is a mean and needn't be a level. Weight in a distant band can pull a mark far out, and the centre too.", "Densities of states are of both spins, and are converged to about 5%, except beside narrow peaks and in dips. Those at the Fermi level are averaged over about 0.1 eV, so beside a steep edge they take in its tail.", "The rest of the states lies in shells that aren't named, such as most elements' outer s, or in no orbital, as between the atoms. Most metals' empty p shells aren't projected on, so their neighbours' counts and shares take in part of that weight.", "These states are calculated without spin–orbit coupling, which would split Pt 5d."], "values": {"filled_shells": {"Pd 4d": {"electrons_per_atom": 9.3, "centre_eV": -2.88, "lower_mark_eV": -5.3, "upper_mark_eV": -0.6}, "Pt 5d": {"electrons_per_atom": 9.0, "centre_eV": -3.17, "lower_mark_eV": -5.7, "upper_mark_eV": -0.5}, "Cu 3d": {"electrons_per_atom": 9.7, "centre_eV": -2.22, "lower_mark_eV": -4.0, "upper_mark_eV": -0.8}}, "states_at_the_fermi_level_per_eV_per_atom": 1.23, "mean_states_per_eV_per_atom_in_ranges_from_the_fermi_level": {"−1.5 to 0 eV": 1.56, "−0.3 to 0 eV": 1.55, "0 to 0.3 eV": 0.84, "0 to 1.5 eV": 0.43}, "shares_at_the_fermi_level_percent": {"Pt 5d": 62, "Pd 4d": 23, "Cu 3d": 9, "the rest": 7}, "states_at_the_fermi_level_per_eV_per_atom_of_its_element": {"Pd 4d": 1.25, "Pt 5d": 1.38, "Cu 3d": 0.47}}, "structure": {"cell": {"a": 11.543, "b": 3.889, "c": 6.1, "beta": 108.45}, "sites": [["Pd", "4i", 0.3324, 0, 0.0012], ["Pt", "2a", 0, 0, 0], ["Pt", "4i", 0.1156, 0, 0.6607], ["Pt", "4i", 0.439, 0, 0.6623], ["Cu", "4i", 0.2223, 0, 0.3353]], "relaxed_in": "r²SCAN", "starting_structure": "a calculated one from the Alexandria database"}, "ground_state": {"method": "r²SCAN", "program": "our DFT code", "energy_above_hull_meV_per_atom": 38, "magnetic_order": "none"}, "notes_on_the_results": {"notes": ["Within 1.5 eV of the Fermi level the density of states, per eV and atom and averaged over about 0.1 eV, is highest (1.76) at the lower end of that range. Within 1.5 eV of the Fermi level it is lowest (0.25) at +1.05 eV."]}, "run_times": {"this_property": ["Our DFT code, r²SCAN single point with density of states (9 atoms, 600 k-points, 3,888-point k-mesh for the density of states): 64 s on 16 vCPUs (AMD EPYC)."]}}